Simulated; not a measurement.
{"formula": "Sr2YGaTe5", "space_group": "Cmc2_1", "property": "surface energy and band edges", "of": {"face": "(1 0 0)", "termination": "Sr2YGaTe5, with Sr2YGaTe5 at 2.18 Å beneath it as cut"}, "method": {"name": "r²SCAN+rVV10 on a slab", "program": "dft", "known_error": "In our r²SCAN tests on ten faces, ionisation energies were 0.8 eV too low on average and up to 1.7 (MgO and ZnO), and seven faces' affinities 0.4 eV off on average and up to 1.2; the surface energy is untested."}, "notes": ["The band edges are the crystal's own, and leave out the face's states in the gap.", "The cut breaks 8.8 Sr–Te (3.30 to 3.56 Å), 2.9 Y–Te (3.02 to 3.12 Å) and 1.5 Ga–Te (2.68 Å) bonds per nm², for the two new faces together.", "The slab is bare and stoichiometric. A learned potential (PET-OMat) chose its cut and starting positions, from which r²SCAN+rVV10 relaxed it, with its middle held. A reconstruction may have been missed.", "The remaining notes are on the crystal's structure and ground state.", "Without spin–orbit coupling, a narrow gap in r²SCAN+rVV10 of a compound of Sb, Te, Hg or Tl can be too wide as well as too narrow.", "With spin–orbit coupling a gap in r²SCAN+rVV10 is usually too narrow, so it needn't be nearer the real one than the gap without."], "structure": {"cell": {"a": 4.355, "b": 19.865, "c": 13.715}, "sites": [["Sr", "4a", 0, 0.1194, 0], ["Sr", "4a", 0, 0.1249, 0.3582], ["Y", "4a", 0, 0.2048, 0.6582], ["Ga", "4a", 0, 0.4404, 0.2521], ["Te", "4a", 0, 0.0438, 0.6399], ["Te", "4a", 0, 0.2937, 0.0055], ["Te", "4a", 0, 0.3134, 0.319], ["Te", "4a", 0, 0.3555, 0.6774], ["Te", "4a", 0, 0.4981, 0.9167]], "relaxed_in": "r²SCAN+rVV10", "starting_structure": "a calculated one from the Alexandria database", "slab": {"atoms": 144, "thickness_A": 17.4, "surface_cell": {"a": 13.72, "b": 19.86, "gamma": 90.0}}}, "values": {"surface_energy_J_per_m2": 0.78, "ionisation_energy_eV": 4.92, "electron_affinity_eV": 4.06, "gap_at_face_eV": 0.71, "filled_surface_states_above_valence_top_eV": 0.15, "tensile_surface_stress_averaged_over_directions_N_per_m": 0.2, "outer_atoms_move_out_from_slab_middle_A": {"Sr": -0.27, "Y": -0.38, "Ga": -0.48, "Te": {"least": 0.0, "greatest": 0.35}}}, "ground_state": {"method": "r²SCAN+rVV10", "program": "dft", "energy_above_hull_meV_per_atom": 9, "magnetic_order": "none"}, "notes_on_the_results": {"notes": ["HSE06 wasn't run on this slab, and so gives no band edges, but it gives the crystal a gap of 1.24 eV.", "The values leave out spin–orbit coupling, which takes the crystal's gap from 0.86 to 0.62 eV, and can move both band edges.", "Another cut of this face gives 0.72 J/m²."]}, "run_times": {"this_property": ["The learned potential PET-OMat, first guess at the structure, which DFT may not use (18 atoms): 12 s on 4 vCPUs (AMD EPYC).", "The learned potential PET-OMat, screening and relaxations of candidate slabs, 4 runs (at most 128 atoms): from 56 s (1 face) to 8.2 min (15 faces) on 16 vCPUs (AMD EPYC), summing to 14 min.", "r²SCAN+rVV10 relaxation in a fixed cell, 8 runs (cell with vacuum): from 42 s (36 atoms, 12 k-points, 4 steps) to 17 min (144 atoms, 4 k-points, 8 steps) on 16 vCPUs, summing to 49 min.", "r²SCAN+rVV10 single point, 25 runs: from 16 s (36 atoms, 8 k-points, cell with vacuum) to 8.5 min (144 atoms, 6 k-points, cell with vacuum) on 16 vCPUs, summing to 57 min.", "r²SCAN+rVV10 single point (108 atoms, 28 k-points, cell with vacuum): 22 min on 32 vCPUs (Intel Xeon).", "r²SCAN+rVV10 single point with band energies, 5 runs: from 14 s (18 atoms, 60 k-points, bands at 1 k-point) to 18 min (144 atoms, 6 k-points, bands at 9 k-points, cell with vacuum) on 16 vCPUs, summing to 40 min.", "r²SCAN+rVV10 single point with band energies (18 atoms, 24 k-points, bands at 1 k-point): 29 s on 4 vCPUs (Intel Xeon).", "HSE06 single point with band energies (18 atoms, 24 k-points, bands at 2 k-points): 77 s on 32 vCPUs (Intel Xeon).", "HSE06 single point, 2 runs (36 atoms, 8 k-points, cell with vacuum): 2.6 to 3.1 min each on 16 vCPUs (AMD EPYC).", "Together these used 57 vCPU-hours.", "These runs were for 8 cuts of its faces together."]}}